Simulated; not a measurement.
{"formula": "ScGa3", "space_group": "P6_3/mmc", "property": "plasma frequency and Fermi velocity", "method": {"name": "r²SCAN", "program": "The DFT code and BoltzTraP2 26.3.1", "known_error": "In our tests on 28 metals, its plasma frequencies missed the measured ones by 13% in the median and were mostly too high, most of all in the magnets Fe and FeSn, at 1.7 and 2.6 times the measured."}, "notes": ["BoltzTraP2 interpolated the bands from 128 irreducible k-points. The sums over the Fermi surface are at 300 K, without spin–orbit coupling. The plasma frequency is Drude's, unscreened. All electrons are taken to have one mean free path λ, which isn't calculated. Correlations that make electrons heavier are left out."], "values": {"plasma_frequency_eV": 4.76, "rms_fermi_velocity_1e5_m_per_s": 6.98, "resistivity_times_mean_free_path_1e-16_ohm_m2": 15.9, "lowest_plasma_frequency_eV": 4.2, "highest_plasma_frequency_eV": 5.72, "resistivity_times_mean_free_path_along_best_axis_1e-16_ohm_m2": 11.1, "resistivity_times_mean_free_path_along_worst_axis_1e-16_ohm_m2": 20.3}, "structure": {"cell": {"a": 5.956, "c": 4.463}, "sites": [["Sc", "2c", "1/3", "2/3", 0.25], ["Ga", "6h", 0.8462, 0.6924, 0.25]], "relaxed_in": "r²SCAN", "starting_structure": "a calculated one from the Alexandria database"}, "ground_state": {"method": "r²SCAN", "program": "dft", "energy_above_hull_meV_per_atom": 48, "magnetic_order": "none"}, "notes_on_the_results": {"notes": ["The plasma frequency is 4.20 eV in the ab plane and 5.72 along c, with a root mean square of 4.76. On their own k-mesh, these sums have 0.30 states per eV and atom at the Fermi level.", "The resistivity times λ is 20.3 × 10⁻¹⁶ Ω m² in the ab plane and 11.1 along c, with a harmonic mean of 15.9.", "The remaining notes are on the crystal's structure and ground state.", "The crystal lies 48 meV per atom above another structure of this formula, a measured one (COD 1523115) in space group Pm-3m."]}, "run_times": {"this_property": ["r²SCAN single point with band energies, 2 runs (8 atoms, 441 k-points): 8 s (bands at 60 k-points) and 10 s (bands at 128 k-points) on 4 vCPUs (Intel Xeon).", "r²SCAN single point with band energies (8 atoms, 441 k-points, bands at 320 k-points): 9 s on 16 vCPUs (Intel Xeon).", "BoltzTraP2, band interpolation and Boltzmann transport, 2 runs (8 atoms, 4 bands): 11 s (60 irreducible k-points) and 12 s (128 irreducible k-points) on 4 vCPUs (Intel Xeon).", "Together these used 5.1 vCPU-minutes."]}}